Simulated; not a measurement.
{"formula": "Tl2Co(SO4)2·6H2O", "space_group": "P2_1/c", "property": "band gap", "method": {"name": "HSE06, without phonons or spin–orbit coupling, but for the values that name the coupling", "program": "dft", "known_error": "In our tests on 44 magnetic insulators of 3d metals, HSE06 missed the measured gap, mostly an edge of absorption, by 0.7 eV on average, and was usually too wide."}, "notes": ["Excitations within a partly filled d shell can absorb light far below this gap.", "That is with the moments along c, and is only an estimate, since a magnet's band edges may be other states in the two methods.", "Coordinates of k are in the reciprocal axes of the conventional cell.", "The remaining notes are on the crystal's structure and ground state.", "r²SCAN+U can choose the wrong magnetic order, or give one to a crystal that really has none."], "caution": "The crystal's structure or ground state is in some doubt; see the notes after the results.", "values": {"band_gap_eV": 5.05, "gap_type": "direct", "valence_top_at": "zone-boundary point k = (0.5, 0, 0)", "conduction_bottom_at": "zone-boundary point k = (0.5, 0, 0)", "least_direct_gap_eV": 5.05, "band_gap_with_spin_orbit_eV": 5.04, "sizes_of_the_largest_moments_within_atomic_spheres_μB": {"Co": 2.65}}, "structure": {"cell": {"a": 6.241, "b": 12.303, "c": 9.154, "beta": 106.01}, "sites": [["Tl", "4e", 0.3498, 0.1506, 0.6339], ["Co", "2a", 0, 0, 0], ["H", "4e", -0.0014, 0.1892, 0.8526], ["H", "4e", 0.0686, 0.5986, 0.7721], ["H", "4e", 0.0946, 0.1214, 0.2528], ["H", "4e", 0.323, 0.0908, 0.2179], ["H", "4e", 0.3254, 0.644, 0.5262], ["H", "4e", 0.3392, 0.5592, 0.4023], ["S", "4e", 0.2666, 0.6343, 0.0923], ["O", "4e", 0.0317, 0.1142, 0.8294], ["O", "4e", 0.0529, 0.6729, 0.1165], ["O", "4e", 0.1655, 0.1088, 0.1714], ["O", "4e", 0.2245, 0.5678, 0.9529], ["O", "4e", 0.3004, 0.5669, 0.4985], ["O", "4e", 0.3881, 0.5662, 0.2238], ["O", "4e", 0.4088, 0.729, 0.0819]], "relaxed_in": "r²SCAN+U (U = 2.3 eV on Co)", "starting_structure": "a calculated one from the Materials Project"}, "ground_state": {"method": "r²SCAN+U", "program": "dft", "energy_above_hull_meV_per_atom": 0, "band_gap_eV": 3.98, "band_gap_with_spin_orbit_eV": 3.97, "magnetic_order": "ferromagnetic", "kind_of_order_is_decided_in_this_method": false}, "notes_on_the_results": {"notes": ["Both edges belong to the minority spin.", "The gap with spin–orbit coupling is HSE06's, less the 0.01 eV that the coupling takes from the gap in r²SCAN+U on this structure.", "The remaining notes are on the crystal's structure and ground state.", "The magnetic order is undecided, since the lowest states are too close to rank with confidence."]}, "run_times": {"this_property": ["HSE06 single point with band energies (62 atoms, 12 k-points, bands at 7 k-points, spin-polarised): 99 s on 32 vCPUs (AMD EPYC)."]}}